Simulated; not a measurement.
{"material": "amorphous SiO₂/largely crystalline HfO₂ with an oxide layer of 75% V and 25% Ti", "family": "dipole layers between amorphous silica and largely crystalline hafnia", "design": {"dopant": "V", "codopant": "Ti", "share": 25}, "added_cations_1e14_per_cm2": {"Ti": 1.81, "V": 5.44}, "method": "Learned potentials made this structure. NEP89 quenched the two films, and PET-MAD relaxed them, and then, with every mass set to 25 u, melted the middle of the stack at 5000 K, held it at 3200 K for 4.5 ps, cooled it to 1400 K in 9 ps and then to 100 K, and relaxed it. r²SCAN at 500 eV (PAW, Γ point, dipole correction) then relaxed it for up to 12 steps, towards 0.12 eV/Å. Atoms tagged 0 stayed where the potentials put them, and those tagged 2 moved as one body. The undoped stacks' and crystalline oxides' values were calculated beforehand in the DFT code, with the same PAW files. A threshold shift is the vacuum step of a blank, which is the same stack with a layer of HfO₂, less this stack's.", "check_against_measurements": "This method missed its check: for six elements, differences between mean shifts were 0.32 V off, where 0.25 was allowed and predicting no change gives 0.44. That supports a large change's direction, and not its size. The other quantities are unchecked. Measured with Ti alone, in other stacks: about +0.25 V for 1 nm of its oxide (Maeng et al., Applied Physics Letters 96, 082905, 2010). No measured shift was compared for V.", "limits": "There is no silicon channel, gate metal or fixed charge, and the layer was put at the interface by hand. The potentials have no explicit long-range electrostatics. PET-MAD's energies favour large dipoles more than r²SCAN's do, so it probably exaggerates differences between layers. The slab's free faces can set its gap. The melt's height is fixed by an assumed volume for each oxide, which the added thickness mostly repeats.", "note": "This is one small glass. Its step scatters from glass to glass by 0.6 to 1.2 V, depending on the layer, so only the mean of many is a prediction. A state's shares are as the DFT code divides it among the atoms, and another division would give other shares.", "zero_of_the_shifts": "The blank only adds HfO₂ to HfO₂, which should shift nothing, yet its vacuum step lies 0.26 ± 0.05 V from that of the stack with no layer, for an unknown cause. So the zero of these shifts is unsure by about that much, and those from the blank were mostly more negative than the measured ones. This layer's mean shift is negative from the blank and positive from the stack with no layer, so the calculation doesn't show which way it moves a threshold.", "threshold_shift_of_all_cells_V": {"mean": -0.222, "standard_error": 0.061, "cells": 125, "mean_from_the_stack_with_no_layer": 0.061}, "r2SCAN": {"vacuum_step_hafnia_less_silica_eV": -1.398, "slab_gap_eV": 1.955, "highest_filled_state_shares": {"O": 0.95, "Si": 0.0, "Hf": 0.04, "V": 0.0, "Ti": 0.0}, "lowest_empty_state_shares": {"O": 0.26, "Si": 0.01, "Hf": 0.0, "V": 0.69, "Ti": 0.05}, "threshold_shift_V": -0.03, "largest_force_left_eV_per_angstrom": 0.071, "dopants": {"Ti": {"effective_coordination_number": 3.88, "oxygen_bond_angstrom": 1.822, "share_of_its_oxygens_on_Si": 0.25, "share_of_its_oxygens_on_Hf": 0.25}, "V": {"effective_coordination_number": 3.93, "oxygen_bond_angstrom": 1.729, "share_of_its_oxygens_on_Si": 0.15, "share_of_its_oxygens_on_Hf": 0.58}}, "Si_O_Si_bridges": 45, "oxygens_on_one_Si": 6, "O_O_bonds": 0}, "structure_from_the_learned_potentials": {"cell_angstrom": [10.5, 10.5, 30.0], "elements": "O Si Si Si O O O Si O O O Si Si O Si O Si Si Si O Si O O Si O O O Si Si O O O O O Si O O Si O O Si O O O O Si O O Si O O O O Si O Si O O O Si Si O O Si O O O O O O O O O O O O O O O Hf O O O Hf O O O Hf O O Hf O Hf O O O O Hf O O O Hf O O Hf O O Hf Hf Hf O O O Hf O Hf O O O O O Hf Hf Hf Hf O O O Hf Hf O O Hf O O O Hf Hf Hf O Hf O O O V O O Ti O O O Ti O V O O V V V O O O O O O O O O O O V", "tags": "001111000001101110010001101001100011101001111100110101001111100011011110122121111112121212212111211222211221211221212212121221111222122211212221111111111111111111111111111", "positions_angstrom": [[3.377, 3.662, 6.009], [4.443, 4.417, 6.993], [7.242, 6.697, 9.109], [3.524, 0.399, 12.327], [8.109, 8.012, 9.537], [2.068, 6.81, 12.03], [4.053, 10.207, 8.457], [3.452, 9.07, 7.455], [10.32, 10.194, 5.822], [0.429, 7.787, 7.106], [9.6, 4.135, 7.32], [4.777, 8.508, 12.256], [4.977, 10.082, 9.825], [0.727, 4.237, 5.365], [4.956, 3.846, 12.677], [4.433, 0.63, 10.96], [0.652, 7.173, 11.41], [1.226, 7.245, 8.454], [0.24, 4.218, 8.439], [3.534, 4.606, 12.902], [5.361, 7.169, 6.937], [0.87, 9.965, 8.277], [9.397, 2.346, 5.332], [7.845, 9.561, 9.972], [0.694, 1.304, 10.13], [4.699, 8.564, 6.55], [7.806, 9.696, 11.597], [9.644, 3.925, 5.733], [10.428, 0.563, 8.952], [3.355, 9.3, 12.415], [9.099, 10.413, 9.523], [4.219, 6.012, 6.87], [7.773, 5.666, 7.965], [6.551, 6.678, 5.945], [1.438, 2.262, 11.183], [4.89, 3.292, 11.128], [10.016, 3.804, 9.789], [0.819, 9.331, 6.777], [1.398, 0.03, 14.407], [2.749, 7.837, 8.292], [1.814, 3.294, 6.212], [6.526, 10.303, 9.372], [2.238, 1.328, 12.201], [6.43, 9.557, 19.7], [6.127, 4.914, 12.747], [3.424, 5.997, 12.061], [6.019, 4.172, 6.6], [0.948, 5.666, 8.55], [5.361, 1.452, 14.555], [4.18, 0.709, 13.774], [9.992, 1.498, 7.699], [10.413, 8.166, 12.454], [1.41, 1.772, 5.801], [3.814, 3.994, 10.093], [2.364, 9.515, 6.326], [7.235, 5.285, 6.455], [4.57, 6.978, 12.612], [2.399, 3.262, 10.364], [0.709, 7.773, 9.917], [9.932, 4.22, 11.35], [7.371, 5.376, 11.904], [4.112, 3.984, 8.517], [5.928, 7.349, 8.465], [10.37, 1.303, 6.118], [6.976, 5.789, 10.399], [0.409, 3.16, 12.07], [1.483, 3.366, 7.81], [0.495, 8.826, 16.032], [5.081, 8.667, 10.649], [8.423, 4.135, 11.882], [3.714, 5.559, 10.512], [8.346, 4.826, 5.339], [7.014, 3.938, 18.606], [3.355, 5.334, 22.851], [10.354, 0.084, 22.848], [8.34, 1.263, 20.935], [6.853, 7.862, 22.661], [5.106, 1.622, 21.117], [8.745, 9.165, 20.486], [3.307, 7.856, 20.567], [3.459, 6.412, 19.206], [3.754, 9.275, 19.355], [6.736, 1.485, 18.85], [10.355, 3.86, 24.237], [1.448, 5.602, 17.122], [8.603, 2.567, 24.608], [1.636, 3.981, 20.773], [1.604, 1.197, 23.13], [1.615, 9.224, 20.741], [5.103, 7.819, 24.616], [3.355, 3.859, 24.233], [2.412, 6.195, 14.702], [5.106, 1.196, 23.131], [0.476, 10.256, 18.507], [1.542, 6.649, 21.019], [6.799, 0.797, 14.158], [3.353, 2.608, 22.647], [10.497, 6.936, 16.763], [3.064, 3.985, 18.622], [1.608, 5.007, 24.667], [3.354, 0.081, 22.845], [8.604, 6.452, 23.148], [1.603, 2.566, 24.601], [10.294, 4.56, 19.16], [1.646, 5.401, 19.262], [8.604, 10.263, 24.664], [10.355, 5.336, 22.855], [6.915, 7.82, 20.535], [10.353, 9.116, 24.243], [2.321, 0.086, 19.304], [8.48, 3.892, 20.794], [5.104, 2.566, 24.603], [10.347, 2.612, 22.65], [8.4, 5.328, 19.157], [5.105, 5.006, 24.666], [10.491, 8.133, 20.533], [10.345, 7.863, 22.662], [8.602, 7.82, 24.623], [5.157, 1.44, 16.167], [6.853, 2.61, 22.648], [5.994, 9.099, 13.166], [8.604, 1.2, 23.133], [6.729, 2.763, 20.528], [5.106, 6.448, 23.144], [6.856, 3.859, 24.236], [1.649, 1.445, 20.819], [6.59, 6.458, 19.081], [9.95, 6.398, 14.873], [3.331, 2.322, 17.116], [3.354, 9.115, 24.24], [6.856, 5.335, 22.853], [1.605, 10.262, 24.662], [10.311, 3.0, 20.538], [5.103, 10.262, 24.662], [1.602, 7.82, 24.615], [8.606, 5.008, 24.668], [4.984, 5.198, 18.527], [3.423, 2.866, 20.529], [6.854, 9.114, 24.242], [2.736, 0.213, 17.003], [1.604, 6.449, 23.145], [6.855, 0.082, 22.848], [3.352, 7.86, 22.659], [5.124, 7.108, 21.13], [6.508, 2.489, 17.385], [9.827, 0.962, 16.047], [5.059, 3.532, 17.282], [9.246, 7.363, 13.618], [7.92, 6.671, 12.678], [2.809, 3.589, 15.674], [0.486, 7.289, 18.801], [10.107, 10.308, 14.718], [4.276, 5.898, 16.714], [7.862, 10.495, 19.551], [1.253, 2.132, 17.635], [5.089, 4.093, 20.355], [7.595, 10.012, 13.296], [2.834, 5.324, 15.96], [10.378, 1.167, 17.723], [8.667, 6.65, 20.824], [8.528, 8.926, 14.444], [9.14, 0.477, 13.34], [3.652, 1.578, 19.007], [8.842, 6.288, 17.484], [10.313, 5.78, 11.481], [7.65, 2.614, 16.309], [5.319, 2.918, 13.918], [8.487, 10.252, 18.083], [9.533, 2.074, 18.865], [3.282, 8.664, 15.297], [2.134, 9.64, 15.744]]}, "structure_after_r2SCAN": {"cell_angstrom": [10.5, 10.5, 30.0], "elements": "O Si Si Si O O O Si O O O Si Si O Si O Si Si Si O Si O O Si O O O Si Si O O O O O Si O O Si O O Si O O O O Si O O Si O O O O Si O Si O O O Si Si O O Si O O O O O O O O O O O O O O O Hf O O O Hf O O O Hf O O Hf O Hf O O O O Hf O O O Hf O O Hf O O Hf Hf Hf O O O Hf O Hf O O O O O Hf Hf Hf Hf O O O Hf Hf O O Hf O O O Hf Hf Hf O Hf O O O V O O Ti O O O Ti O V O O V V V O O O O O O O O O O O V", "tags": "001111000001101110010001101001100011101001111100110101001111100011011110122121111112121212212111211222211221211221212212121221111222122211212221111111111111111111111111111", "positions_angstrom": [[3.377, 3.662, 6.009], [4.443, 4.417, 6.993], [7.223, 6.676, 9.12], [3.481, 0.393, 12.334], [8.096, 7.974, 9.586], [2.025, 6.841, 12.023], [4.053, 10.207, 8.457], [3.452, 9.07, 7.455], [10.32, 10.194, 5.822], [0.429, 7.787, 7.106], [9.6, 4.135, 7.32], [4.673, 8.513, 12.206], [4.965, 10.075, 9.828], [0.727, 4.237, 5.365], [4.878, 3.857, 12.694], [4.452, 0.611, 11.002], [0.604, 7.184, 11.406], [1.226, 7.245, 8.454], [0.24, 4.218, 8.439], [3.473, 4.649, 12.909], [5.361, 7.169, 6.937], [0.87, 9.965, 8.277], [9.397, 2.346, 5.332], [7.851, 9.538, 10.002], [0.678, 1.304, 10.137], [4.699, 8.564, 6.55], [7.778, 9.65, 11.625], [9.644, 3.925, 5.733], [10.428, 0.563, 8.952], [3.249, 9.3, 12.374], [9.104, 10.384, 9.525], [4.219, 6.012, 6.87], [7.773, 5.666, 7.965], [6.551, 6.678, 5.945], [1.411, 2.28, 11.177], [4.826, 3.31, 11.142], [10.0, 3.8, 9.781], [0.819, 9.331, 6.777], [1.124, 0.186, 14.463], [2.749, 7.837, 8.292], [1.814, 3.294, 6.212], [6.522, 10.266, 9.4], [2.229, 1.357, 12.186], [5.952, 9.723, 19.746], [6.106, 4.863, 12.783], [3.369, 6.018, 12.042], [6.019, 4.172, 6.6], [0.948, 5.666, 8.55], [5.16, 1.461, 14.635], [4.026, 0.663, 13.837], [9.992, 1.498, 7.699], [10.35, 8.164, 12.451], [1.41, 1.772, 5.801], [3.775, 4.006, 10.083], [2.364, 9.515, 6.326], [7.235, 5.285, 6.455], [4.526, 6.985, 12.599], [2.356, 3.279, 10.342], [0.686, 7.777, 9.909], [9.905, 4.224, 11.339], [7.314, 5.347, 11.891], [4.112, 3.984, 8.517], [5.928, 7.349, 8.465], [10.37, 1.303, 6.118], [6.899, 5.737, 10.382], [0.381, 3.169, 12.068], [1.483, 3.366, 7.81], [0.163, 8.954, 16.033], [4.978, 8.637, 10.606], [8.396, 4.136, 11.873], [3.658, 5.57, 10.499], [8.346, 4.826, 5.339], [6.511, 4.121, 18.685], [2.831, 5.505, 22.934], [9.83, 0.254, 22.931], [7.831, 1.438, 21.015], [6.329, 8.032, 22.744], [4.594, 1.789, 21.195], [8.27, 9.351, 20.561], [2.787, 7.985, 20.651], [2.947, 6.558, 19.274], [3.258, 9.426, 19.478], [6.277, 1.665, 18.929], [9.831, 4.031, 24.32], [0.957, 5.762, 17.143], [8.079, 2.737, 24.692], [1.124, 4.133, 20.833], [1.08, 1.368, 23.214], [1.083, 9.365, 20.822], [4.579, 7.99, 24.7], [2.831, 4.03, 24.317], [2.053, 6.203, 14.675], [4.582, 1.367, 23.214], [0.055, 10.352, 18.484], [1.017, 6.785, 21.091], [6.6, 0.768, 14.335], [2.829, 2.779, 22.731], [10.015, 7.103, 16.835], [2.555, 4.122, 18.68], [1.084, 5.178, 24.751], [2.83, 0.252, 22.928], [8.08, 6.623, 23.231], [1.079, 2.737, 24.685], [9.778, 4.711, 19.22], [1.14, 5.533, 19.306], [8.081, 10.434, 24.748], [9.831, 5.507, 22.939], [6.396, 7.993, 20.609], [9.829, 9.287, 24.327], [1.821, 0.226, 19.419], [7.961, 4.071, 20.86], [4.58, 2.736, 24.686], [9.823, 2.782, 22.733], [7.893, 5.51, 19.209], [4.581, 5.176, 24.75], [9.977, 8.255, 20.62], [9.821, 8.034, 22.745], [8.078, 7.991, 24.706], [4.87, 1.567, 16.237], [6.329, 2.78, 22.732], [5.855, 9.174, 13.107], [8.08, 1.37, 23.217], [6.215, 2.932, 20.613], [4.582, 6.619, 23.228], [6.332, 4.029, 24.319], [1.158, 1.584, 20.912], [6.083, 6.639, 19.155], [9.642, 6.5, 14.922], [2.919, 2.407, 17.172], [2.83, 9.286, 24.323], [6.332, 5.506, 22.936], [1.081, 10.432, 24.745], [9.785, 3.177, 20.623], [4.579, 10.432, 24.746], [1.078, 7.991, 24.698], [8.082, 5.178, 24.752], [4.487, 5.342, 18.595], [2.909, 3.02, 20.602], [6.33, 9.285, 24.326], [2.419, 0.309, 17.033], [1.08, 6.62, 23.228], [6.331, 0.252, 22.931], [2.828, 8.03, 22.743], [4.612, 7.27, 21.203], [6.083, 2.641, 17.452], [9.373, 1.034, 16.082], [4.594, 3.64, 17.384], [9.097, 7.456, 13.588], [7.844, 6.685, 12.607], [2.399, 3.676, 15.733], [-0.019, 7.432, 18.863], [9.832, 10.466, 14.744], [3.795, 5.996, 16.773], [7.392, 10.656, 19.622], [0.817, 2.2, 17.6], [4.569, 4.252, 20.424], [7.422, 10.094, 13.298], [2.364, 5.408, 16.007], [9.927, 1.276, 17.758], [8.152, 6.829, 20.891], [8.354, 9.021, 14.415], [8.901, 0.635, 13.332], [3.137, 1.722, 19.086], [8.35, 6.433, 17.515], [10.29, 5.779, 11.454], [7.286, 2.854, 16.454], [5.139, 2.894, 13.927], [8.036, 10.437, 18.151], [9.14, 2.177, 18.961], [2.933, 8.724, 15.337], [1.818, 9.738, 15.786]]}, "run_times": ["melt and quench of 2 cells with the learned potential PET-MAD, 64 runs (171 atoms): 2,806 to 5,474 s each on 4 vCPUs (AMD EPYC, Intel Xeon).", "r²SCAN relaxation, 127 runs (171 atoms): 115 to 875 s each on 16 vCPUs (AMD EPYC, Intel Xeon).", "HSE06 single point, 4 runs (171 atoms): 516 to 1,240 s each on 16 vCPUs (AMD EPYC, Intel Xeon)."]}